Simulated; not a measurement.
{"formula": "Pt2AuTe3", "space_group": "P-3m1", "property": "electric field gradients and quadrupole couplings", "method": {"name": "r²SCAN", "program": "dft", "known_error": "These runs use's own PAW data, which differ from the ground state's."}, "notes": ["The gradients are for atoms at rest. Vzz is the tensor's principal value of largest size. A coupling is the size of eQVzz/h, for the isotope's tabulated quadrupole moment Q (Stone, IAEA, INDC(NDS)-0833, 2021). A site's number counts its element's sites in the structure's order.", "Spin–orbit coupling is left out, which can move the gradients at and beside Pt, Au and Te. In our tests it moved some heavy elements' by next to nothing, and Bi's in Bi₂Se₃ by over half."], "caution": "Some of these results are doubtful; see the notes after them.", "structure": {"cell": {"a": 7.928, "c": 5.223}, "sites": [["Pt", "1a", 0, 0, 0], ["Pt", "3e", 0.5, 0, 0], ["Au", "2d", "1/3", "2/3", 0.3259], ["Te", "6i", 0.1751, 0.8249, 0.7421]], "relaxed_in": "r²SCAN", "starting_structure": "a calculated one from the Alexandria database"}, "values": {"sites": {"Pt1": {"Vzz_1e21_V_per_m2": 10.4, "asymmetry": 0.0}, "Pt2": {"Vzz_1e21_V_per_m2": 19.0, "asymmetry": 0.05}, "Au": {"Vzz_1e21_V_per_m2": -4.01, "asymmetry": 0.0, "Vzz_axis": "along c", "isotope": "197Au", "quadrupole_coupling_size_MHz": 53.0, "highest_NQR_line_MHz": 26.5}, "Te": {"Vzz_1e21_V_per_m2": 16.9, "asymmetry": 0.77}}}, "ground_state": {"method": "r²SCAN", "program": "dft", "energy_above_hull_meV_per_atom": 64, "magnetic_order": "none"}, "notes_on_the_results": {"notes": ["By Löwdin's projections in the DFT code, Au's d orbitals hold 9.76 electrons, and dxy + dx²−y² − (dxz + dyz)/2 − dz² is +0.02, with z along the axis of Vzz. These counts move charge from anions to cations, so they compare only between sites with like neighbours, and to about 0.03 electron. A positive imbalance makes Vzz more positive, but uneven p orbitals, which aren't counted, often outweigh it.", "The gradient at Pt1 and Pt2 is what is left of large parts that cancel.", "The gradient at Au is less sure than the known error says. Those of linear gold(I) were 11 to 38% too small, and those of square-planar gold(III) up to 1.9 mm/s off, most of all where the measured one is near zero.", "At Pt1, Pt2 and Te, a coarser mesh of k-points may change the gradient by up to a quarter, or by 0.04 × 10²¹ V/m² where it is small.", "We haven't compared a gradient at Pt1 and Pt2 with measurement, so the known error doesn't cover it."]}, "run_times": {"this_property": ["r²SCAN single point with electric field gradients (12 atoms, 768 k-points): 2.8 min on 4 vCPUs (Intel Xeon).", "r²SCAN single point with electric field gradients on a coarser k-mesh as a check (12 atoms, 480 k-points): 1.7 min on 4 vCPUs (Intel Xeon).", "r²SCAN single point (12 atoms, 480 k-points): 13 s on 16 vCPUs (AMD EPYC).", "Together these used 22 vCPU-minutes."]}}